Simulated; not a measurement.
{"formula": "AgCuCdSiTe4", "space_group": "I-4", "property": "point defect", "of": {"defect": "Ag on Cd's site"}, "method": {"name": "r²SCAN+rVV10 supercell at one k-point, searched from several starting structures in PBEsol, corrected for its size, and set against HSE06's band edges", "program": "VASP 6.6.1, with our DFT code for the band edges and the permittivity, and pydefect 0.10.1 for the correction", "known_error": "This sort of defect wasn't checked systematically, but donors' levels deeper than 0.1 eV were 0.4 eV from measured ones on average, and anion vacancies' 0.6 eV; formation energies were 0.5 eV off for Schottky and Frenkel pairs, nearly all in halides, and a like calculation of neutral oxygen vacancies was 0.8 eV off."}, "notes": ["Charges from +1 to −3 were calculated, in a supercell of 48 atoms whose images lie 11.5 Å apart. There, at one mean-value k-point, away from Γ, VASP relaxed twelve defect structures with PBEsol, and then, with r²SCAN+rVV10, the best at each charge that the defect held. A relaxation stops, often at its first step in the second functional, once it is predicted to gain under 4 meV more in the first or 8 meV in the second, and that gain is counted. One that runs out of steps may have up to 50 meV left. The size correction (after Kumagai and Oba) uses a static permittivity of 11.9 to 12.7 by axis.", "Where Ag has a partly filled d or f shell, its levels are less sure, since r²SCAN misplaces such a shell.", "Only the nearest neighbours are listed, so longer bonds may be left out.", "The remaining notes are on the crystal's structure and ground state.", "r²SCAN+rVV10 puts Cu's and Ag's filled d levels too high, so such a compound's gap is typically 0.6 to 1.1 eV too narrow, and can close.", "With spin–orbit coupling a gap in r²SCAN+rVV10 is usually too narrow, so it needn't be nearer the real one than the gap without."], "values": {"host_band_gap_eV": 1.16, "stable_charges": [0, -1], "transition_levels": [{"charges": "0/-1", "above_valence_band_eV": 0.04, "below_conduction_band_eV": 1.13, "kind": "shallow acceptor"}], "formation_energy_with_fermi_level_at_valence_band_top_eV": {"0": 0.42, "-1": 0.46}, "formation_energy_with_fermi_level_in_mid_gap_eV": -0.12, "growth_for_these_energies": {"favours_the_defect": "most", "chemical_potentials_from_elements_at_0_K_eV": {"Ag": -0.12, "Cd": -1.02}, "in_equilibrium_with": ["the phases into which the crystal would decompose, in its place", "solid CdTe from the Materials Project", "solid SiTe₂ (structure by analogy)", "solid Ag₈SiTe₆ from Alexandria", "solid Cu₃SiTe₄ from Alexandria"]}}, "structure": {"cell": {"a": 6.231, "c": 12.021}, "sites": [["Ag", "2a", 0, 0, 0], ["Cu", "2b", 0, 0, 0.5], ["Cd", "2c", 0, 0.5, 0.25], ["Si", "2d", 0, 0.5, 0.75], ["Te", "8g", 0.2151, 0.2581, 0.6214]], "relaxed_in": "r²SCAN+rVV10", "starting_structure": "a calculated one from the Open Quantum Materials Database"}, "ground_state": {"method": "r²SCAN+rVV10", "program": "our DFT code", "energy_above_hull_meV_per_atom": 12, "magnetic_order": "none"}, "notes_on_the_results": {"notes": ["Aligned by the mean electrostatic potential, HSE06's valence-band top lies 0.37 eV below r²SCAN+rVV10's, and its conduction-band bottom 0.15 eV above r²SCAN+rVV10's, whose gap is 0.64 eV with the supercell's settings. These values leave out spin–orbit coupling, which narrows the ground state's gap by 0.18 eV. Unless it is said below, a deep level stays put while those edges move, so its depth changes by that edge's shift.", "The level (0/−1) is shallow: no deeper state of its hole was found by a search that began in PBEsol, and a hydrogen-like model with a calculated band mass of 0.41 free-electron masses binds it by roughly 0.037 eV.", "At a charge of −1, it has 4 Te at 2.78 Å, where Cd had 4 Te at 2.85 Å.", "These energies put the crystal 12 meV per atom above its competing phases of other formulas, which is within the functional's error, so it is taken as level with them, which narrows the chemical potentials' range or fixes them.", "With the Fermi level less than 0.70 eV below the conduction-band bottom its energy is below zero, so it would form until it had pushed the Fermi level back."]}, "run_times": {"this_property": ["Our DFT code, r²SCAN single point, 2 runs (8 atoms): 13 s (36 k-points) and 16 s (200 k-points) on 4 vCPUs.", "Our DFT code, r²SCAN single point with band energies, 3 runs (8 atoms): from 21 s (5×5×5 k-mesh, bands at 3 k-points) to 62 s (5×5×5 k-mesh, bands at 87 k-points) on 4 vCPUs (Intel Xeon), summing to 1.8 min.", "Our DFT code, HSE06 single point with band energies (8 atoms, 75 k-points, bands at 1 k-point): 65 s on 16 vCPUs (AMD EPYC).", "Our DFT code, HSE06 single point (8 atoms, 75 k-points): 52 s on 16 vCPUs (AMD EPYC).", "Our DFT code, r²SCAN DFPT Γ-point phonons, permittivity and Born charges with their ground state (8 atoms, 200 k-points, further k-points of its own for the field's response): 1.9 min on 16 vCPUs (AMD EPYC).", "pydefect, finite-size charge corrections, 11 runs: 2 to 3 s each on 4 vCPUs, summing to 24 s.", "Its runs, timed or not, include those on the perfect crystal, and any on an element, but not those behind its hull of competing phases."]}}